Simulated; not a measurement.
{"formula": "Cs2PaBr2Cl4", "space_group": "C2/m", "property": "magnetic ground state among collinear orders", "method": {"name": "r²SCAN+rVV10", "program": "dft", "known_error": "On compounds of Ce, Yb and the actinides in our tests, it told rightly whether a magnet has a net moment or is an antiferromagnet in 29 of 41, and gave moments to 30 of 43 that have no magnetic order. Its competing phases and elements may have used any of our builds. Put on one zero, their energies agreed within 0.13 meV per atom in nine of ten, but about one magnetic run in fifty ended in another state."}, "notes": ["The moments are spins alone, and a site's is that within a sphere whose radius is about 0.4 of its atom's shortest bond.", "The values with spin–orbit coupling rest on a further run, with no atom moved and the spins started along c. All the others leave it out.", "Few compounds of Pa have been made, so a missing competing phase is likelier than usual.", "A partly filled 5f shell has several states in r²SCAN, and a calculation can end in one that is up to 0.1 eV per atom above the lowest, with another gap and another ranking of the magnetic orders.", "The moments on protactinium are the spins alone, without the orbital moment, which opposes the spin and is usually as large or larger. The real moments on protactinium, and their order, may be quite different, or they may vanish.", "r²SCAN puts the filled 5f levels of protactinium too high and the empty ones too low, so the real gap may be much wider than r²SCAN's, as it was by 1.5 to 2 eV in our tests of three dioxides.", "With spin–orbit coupling a gap in r²SCAN+rVV10 is usually too narrow, so it needn't be nearer the real one than the gap without."], "caution": "Some of these results are doubtful; see the notes after them.", "values": {"magnetic_order": "ferromagnetic", "kind_of_order_is_decided_in_this_method": false, "net_moment_μB_per_formula_unit": 1.0, "magnetisation_T": 0.038, "site_moments_μB": {"Pa": 0.92}, "with_spin_orbit": {"sizes_of_spin_moments_μB": {"Pa": 0.86}, "net_spin_moment_μB_per_formula_unit": 0.94}, "without_it_on_the_same_k_points": {"sizes_of_spin_moments_μB": {"Pa": 0.92}, "net_spin_moment_μB_per_formula_unit": 1.0}, "list_of_orders": [{"order": "spins opposed in all of the Pa–Pa pairs at 6.09 Å, none at 7.53 Å and all at 7.63 Å", "energy_meV_per_magnetic_atom": -0.1}, {"order": "spins opposed in all of the Pa–Pa pairs at 6.09 Å, all at 7.53 Å and half at 7.63 Å", "energy_meV_per_magnetic_atom": -0.1}, {"order": "spins opposed in none of the Pa–Pa pairs at 6.09 Å, none at 7.53 Å and all at 7.63 Å", "energy_meV_per_magnetic_atom": -0.1}, {"order": "spins opposed in none of the Pa–Pa pairs at 6.09 Å, all at 7.53 Å and half at 7.63 Å", "energy_meV_per_magnetic_atom": -0.1}, {"order": "parallel spins", "energy_meV_per_magnetic_atom": 0}]}, "structure": {"cell": {"a": 13.281, "b": 7.53, "c": 6.087, "beta": 91.32}, "sites": [["Cs", "4i", 0.3394, 0, 0.262], ["Pa", "2a", 0, 0, 0], ["Br", "4i", 0.1759, 0, 0.753], ["Cl", "8j", 0.0815, 0.254, 0.2442]], "relaxed_in": "r²SCAN+rVV10", "starting_structure": "a calculated one from the Alexandria database"}, "ground_state": {"method": "r²SCAN+rVV10", "program": "dft", "energy_above_hull_meV_per_atom": 3}, "notes_on_the_results": {"notes": ["By their coarse meshes of k-points, the list's energies can be several meV off.", "The lowest orders that were compared lie within 1 meV per magnetic atom of each other, so in this method the crystal would order only below about 10 K, if at all, unless other pairs of spins couple more strongly.", "The magnetic order is undecided, since the lowest states are too close to rank with confidence. One of them has opposed spins and no net moment, and the values are for another.", "No state is clearly lower than this one, of those found from seven collinear starts. The list's distances and energies, per Pa, are from rougher runs with fewer k-points, on the structure relaxed from parallel spins. With the full k-points, and relaxed only where that promised a gain, the best other state lies 0.1 meV per Pa lower. That is so slight that parallel spins are shown by convention. The gap depends on the order: in r²SCAN+rVV10 and on the same k-points, another state, with opposed spins and no net moment, has a gap that is 0.08 eV wider. The list leaves out further states, from 0.0 up."]}}